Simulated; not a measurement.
{"formula": "SrZr(AsO4)2", "space_group": "C2/m", "property": "Seebeck coefficient against doping and temperature", "of": {"carriers": "holes"}, "method": {"name": "Boltzmann equation at a constant relaxation time, on r²SCAN's bands with spin–orbit coupling", "program": "The DFT code and BoltzTraP2 26.3.1", "known_error": "In our only tests with gaps over 1 eV in r²SCAN, on three oxides and TiCoSb, whose gaps reach 2.2 eV, it fell short of all 14 measured coefficients, typically by a third."}, "notes": ["BoltzTraP2 interpolated the bands from 325 k-points that symmetry leaves distinct, and misses further points near the edges by about 1 meV.", "Each mass is that of one parabolic band with as many holes and the same conductivity or Seebeck coefficient.", "While one sign of carrier conducts, the coefficient depends on how the relaxation time changes with energy, and not on its length. The second set of values has scattering in proportion to the density of states, which in doped crystals missed measurements by more, nearly always falling short, and sometimes had the wrong sign.", "Doping only moves the Fermi level in the static crystal's bands, which is crude at 10²¹ per cm³. Phonon drag and polarons are left out, and whether the crystal can be so doped or so heated isn't calculated.", "The remaining notes are on the crystal's structure and ground state.", "The gap in r²SCAN is typically 20 to 30% too narrow, by our tests."], "caution": "Some of these results are doubtful; see the notes after them.", "structure": {"cell": {"a": 8.453, "b": 5.604, "c": 7.6, "beta": 92.16}, "sites": [["Sr", "2a", 0, 0, 0], ["Zr", "2c", 0, 0, 0.5], ["As", "4i", 0.3668, 0, 0.7289], ["O", "4i", 0.2377, 0, 0.5549], ["O", "4i", 0.2931, 0, 0.9268], ["O", "8j", 0.0197, 0.2511, 0.2941]], "relaxed_in": "r²SCAN", "starting_structure": "a calculated one, made by putting other elements into a structure from the Materials Project or the Crystallography Open Database and relaxing it with the learned potential PET-OMat"}, "values": {"net_doping_per_cm3": [1e+18, 1e+19, 1e+20, 1e+21], "seebeck_coefficient_microvolt_per_K": {"300 K": [752, 553, 356, 159], "600 K": [799, 601, 402, 201], "900 K": [824, 625, 427, 226]}, "seebeck_coefficient_with_scattering_by_density_of_states_microvolt_per_K": {"300 K": [738, 540, 345, 172], "600 K": [814, 616, 417, 220], "900 K": [832, 634, 435, 234]}, "seebeck_coefficient_by_axis_microvolt_per_K": {"best conducting": {"300 K": [760, 562, 363, 166], "600 K": [801, 603, 404, 202], "900 K": [819, 621, 422, 220]}, "second": {"300 K": [707, 508, 310, 116], "600 K": [776, 578, 380, 188], "900 K": [835, 637, 440, 250]}, "third": {"300 K": [695, 497, 298, 95], "600 K": [805, 608, 411, 235], "900 K": [953, 756, 559, 374]}}, "conductivity_over_relaxation_time_1e18_per_ohm_m_s": {"300 K": [0.0057, 0.057, 0.57, 5.5], "600 K": [0.0051, 0.051, 0.51, 5.0], "900 K": [0.0047, 0.047, 0.47, 4.6]}, "conductivity_over_relaxation_time_by_axis_1e18_per_ohm_m_s": {"best conducting": {"300 K": [0.015, 0.15, 1.5, 14], "600 K": [0.014, 0.14, 1.4, 13], "900 K": [0.013, 0.13, 1.3, 12]}, "second": {"300 K": [0.0022, 0.021, 0.21, 1.6], "600 K": [0.0014, 0.014, 0.14, 1.3], "900 K": [0.0013, 0.013, 0.13, 1.2]}, "third": {"300 K": [0.00039, 0.0039, 0.038, 0.28], "600 K": [0.00025, 0.0025, 0.025, 0.21], "900 K": [0.00033, 0.0033, 0.033, 0.33]}}, "fermi_level_below_the_valence_band_top_eV": {"300 K": [-0.17, -0.11, -0.05, 0.03], "600 K": [-0.38, -0.26, -0.14, -0.01], "900 K": [-0.6, -0.42, -0.24, -0.05]}, "conductivity_mass_in_electron_masses": {"300 K": [4.9, 4.9, 5.0, 5.2], "600 K": [5.5, 5.5, 5.5, 5.7], "900 K": [6.0, 6.0, 6.0, 6.1]}, "seebeck_mass_in_electron_masses": {"300 K": [7.4, 7.4, 7.3, 6.7], "600 K": [5.3, 5.3, 5.3, 4.9], "900 K": [4.3, 4.3, 4.3, 4.0]}, "highest_power_factor_over_relaxation_time_1e10_W_per_m_K2_s": {"300 K": 14, "600 K": 20, "900 K": 24}, "doping_at_that_power_factor_per_cm3": {"300 K": 8e+20, "600 K": 1e+21, "900 K": 1e+21}, "seebeck_coefficient_at_that_power_factor_microvolt_per_K": {"300 K": 176, "600 K": 201, "900 K": 226}, "gap_of_these_bands_eV": 4.19}, "ground_state": {"method": "r²SCAN", "program": "dft", "energy_above_hull_meV_per_atom": 14, "magnetic_order": "none"}, "notes_on_the_results": {"notes": ["The bands have a gap of 4.19 eV, against a gap of 4.19 eV without spin–orbit coupling.", "Within 0.3 eV of their top, the valence bands have maxima at the zone-boundary point k = (1, 0, 0) (one valley) and at the zone-boundary point k = (0, 0, 0.5) (one valley, 0.26 eV lower). Here k is in the reciprocal axes of the conventional cell. Valleys with a barrier of under 15 meV between them count as one.", "The values without an axis are for grains of all orientations side by side. In so low a symmetry the axes are the conductivity's principal ones, which are found anew at each doping and temperature. It can conduct under 5% as well along the third as it does at best, so the coefficient there is of little use.", "The highest power factor is sought among the dopings of 10¹⁷ to 10²¹ per cm³ that give the coefficient the carriers' own sign, and leave the Fermi level within 0.5 eV of the gap. At 600 and 900 K it is still rising at one of those limits."]}, "run_times": {"this_property": ["r²SCAN+SOC single point with band energies, 3 runs (12 atoms, 48 k-points): from 25 s (bands at 72 k-points) to 42 s (bands at 193 k-points) on 16 vCPUs (Intel Xeon), summing to 96 s.", "BoltzTraP2, band interpolation and Boltzmann transport (12 atoms, 9 bands, 325 irreducible k-points): 6 s on 4 vCPUs (AMD EPYC).", "BoltzTraP2, band interpolation and search for valleys (12 atoms, 9 bands, 325 irreducible k-points): 3 s on 4 vCPUs (AMD EPYC).", "Together these used 26 vCPU-minutes."]}}